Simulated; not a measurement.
{"material": "amorphous Ho₀.₉Hf₀.₁O₁.₅₅ on GaN", "family": "amorphous insulators on GaN and silicon carbide", "design": {"channel": "GaN", "host": "Ho", "guest": "Hf", "share": 0.1, "nitrogen": 0}, "what": "one periodic stack of amorphous Ho₀.₉Hf₀.₁O₁.₅₅ and GaN(0001), with two interfaces", "formula": "Ga120Hf4Ho36H18N120O71", "method": "Quenched from the melt with the learned potential PET-MAD, and partly relaxed in r²SCAN (our DFT code) with the channel's inner planes held. The barriers use this stack's line-up, HSE06 edges for the channel, and dielectric-dependent PBE0 edges for the vibrating glass. The channel is two mirrored halves, whose backs are capped with hydrogen and face each other across a gap.", "check_against_measurements": {"summary": "Barriers for holes were compared with 18 photoemission values from three groups, mostly of simple oxides on GaN. A change of insulator within one group's values was 0.63 eV off, against 1.03 eV for predicting no change, but among the metal oxides alone it was hardly better than predicting no change. Barriers for electrons failed the same check (1.6 eV off, no better than no change), and oxynitrides, the interface's own dipole and the other properties are unchecked.", "properties": {"barrier for holes": {"bar": "missed, with an error in a change of 0.63 eV, where 0.5 was allowed and predicting no change gives 1.03", "least_change_taken_as_resolved": "0.65 eV"}}, "failed": {"barrier for electrons": "an error in a change of 1.63 eV, against a bar of 0.50 and 1.60 for predicting no change"}}, "known_limit": "Against 12 measured cases on GaN and SiC, ten of this method's conduction edges were within about 0.8 eV, as often high as low. MgO's was about 3 eV too low, and that of an oxide of Al and Ti 1.5 eV too high. So a change in the barrier for electrons between insulators was no better than predicting none. Where our DFT code holds a lanthanide's 4f shell in the core, it uses pslibrary's PAW files with an added f projector. That projector was set by agreement with VASP, so a repeat in VASP isn't wholly independent.", "caveats": ["The learned potential treated Ho as Y. DFT has Ho with its 4f shell in the core, so the edges leave out any 4f levels.", "By our own rule, a cell is partly crystallised if its cations' strongest Bragg peak is over half a perfect crystal's. Glassy ones have 0.15 to 0.4 of it, and some lie between.", "The hybrid's gaps of these glasses can miss those of real films by about 2 eV either way. Silica's is 9.9 eV against a measured 8.9 (Afanas'ev and Stesmans, 2000), and MgO's barriers on GaN are 2.3 eV for holes and 0.1 for electrons, against a measured 1.2 and 2.8 (Supardan and colleagues, 2019)."], "quench_ps": 13.8, "partly_crystallised": false, "strongest_bragg_peak_of_the_cations": 0.272, "barriers_ev": {"electrons": 0.949, "holes": 1.462}, "r2scan_gap_at_one_k_point_ev": 2.419, "largest_force_left_ev_angstrom": 0.036, "structure_from_learned_potential": {"lattice_angstrom": [[9.567, 5.524, 0.0], [-9.567, 5.524, 0.0], [0.0, 0.0, 45.789]], "sites_fractional": [["Ga", 0.0006, 0.4994, 0.6139], ["Ga", 0.1682, 0.8317, 0.6117], ["Ga", 0.0005, 0.9997, 0.6114], ["Ga", 0.171, 0.3438, 0.6123], ["Ga", 0.3378, 0.6727, 0.6136], ["Ga", 0.335, 0.169, 0.613], ["Ga", 0.501, 0.5056, 0.6122], ["Ga", 0.6717, 0.8369, 0.6135], ["Ga", 0.5031, 0.0061, 0.6142], ["Ga", 0.6686, 0.3332, 0.6089], ["Ga", 0.8361, 0.6665, 0.6144], ["Ga", 0.8362, 0.1622, 0.613], ["N", 0.1681, 0.6642, 0.599], ["N", 0.3346, 0.0026, 0.5992], ["N", 0.169, 0.172, 0.5998], ["N", 0.3366, 0.5068, 0.5981], ["N", 0.5042, 0.8388, 0.5997], ["N", 0.499, 0.3357, 0.5985], ["N", 0.6713, 0.6691, 0.5995], ["N", 0.8355, 0.9988, 0.5976], ["N", 0.6695, 0.165, 0.5981], ["N", 0.837, 0.5036, 0.5985], ["N", 0.0013, 0.8324, 0.5988], ["N", 0.0008, 0.3343, 0.599], ["Ga", 0.1669, 0.6656, 0.5563], ["Ga", 0.334, 0.0005, 0.5563], ["Ga", 0.1671, 0.1676, 0.5564], ["Ga", 0.3337, 0.5012, 0.5558], ["Ga", 0.5007, 0.8342, 0.5568], ["Ga", 0.4992, 0.3336, 0.5558], ["Ga", 0.6679, 0.6674, 0.5565], ["Ga", 0.8332, 0.9998, 0.5557], ["Ga", 0.6669, 0.1652, 0.5558], ["Ga", 0.8348, 0.5016, 0.556], ["Ga", 0.9997, 0.8327, 0.5561], ["Ga", 0.9998, 0.3335, 0.5564], ["N", 0.0, 0.5, 0.5421], ["N", 0.1667, 0.8333, 0.5421], ["N", 0.0, 0.0, 0.5421], ["N", 0.1667, 0.3333, 0.5421], ["N", 0.3333, 0.6667, 0.5421], ["N", 0.3333, 0.1667, 0.5421], ["N", 0.5, 0.5, 0.5421], ["N", 0.6667, 0.8333, 0.5421], ["N", 0.5, 0.0, 0.5421], ["N", 0.6667, 0.3333, 0.5421], ["N", 0.8333, 0.6667, 0.5421], ["N", 0.8333, 0.1667, 0.5421], ["Ga", 0.0, 0.5, 0.4993], ["Ga", 0.1667, 0.8333, 0.4993], ["Ga", 0.0, 0.0, 0.4993], ["Ga", 0.1667, 0.3333, 0.4993], ["Ga", 0.3333, 0.6667, 0.4993], ["Ga", 0.3333, 0.1667, 0.4993], ["Ga", 0.5, 0.5, 0.4993], ["Ga", 0.6667, 0.8333, 0.4993], ["Ga", 0.5, 0.0, 0.4993], ["Ga", 0.6667, 0.3333, 0.4993], ["Ga", 0.8333, 0.6667, 0.4993], ["Ga", 0.8333, 0.1667, 0.4993], ["N", 0.1667, 0.6667, 0.4853], ["N", 0.3333, 1.0, 0.4853], ["N", 0.1667, 0.1667, 0.4853], ["N", 0.3333, 0.5, 0.4853], ["N", 0.5, 0.8333, 0.4853], ["N", 0.5, 0.3333, 0.4853], ["N", 0.6667, 0.6667, 0.4853], ["N", 0.8333, 1.0, 0.4853], ["N", 0.6667, 0.1667, 0.4853], ["N", 0.8333, 0.5, 0.4853], ["N", 0.0, 0.8333, 0.4853], ["N", 1.0, 0.3333, 0.4853], ["Ga", 0.1667, 0.6667, 0.4426], ["Ga", 0.3333, 1.0, 0.4426], ["Ga", 0.1667, 0.1667, 0.4426], ["Ga", 0.3333, 0.5, 0.4426], ["Ga", 0.5, 0.8333, 0.4426], ["Ga", 0.5, 0.3333, 0.4426], ["Ga", 0.6667, 0.6667, 0.4426], ["Ga", 0.8333, 1.0, 0.4426], ["Ga", 0.6667, 0.1667, 0.4426], ["Ga", 0.8333, 0.5, 0.4426], ["Ga", 0.0, 0.8333, 0.4426], ["Ga", 1.0, 0.3333, 0.4426], ["N", 0.0, 0.5, 0.4286], ["N", 0.1667, 0.8333, 0.4286], ["N", 0.0, 0.0, 0.4286], ["N", 0.1667, 0.3333, 0.4286], ["N", 0.3333, 0.6667, 0.4286], ["N", 0.3333, 0.1667, 0.4286], ["N", 0.5, 0.5, 0.4286], ["N", 0.6667, 0.8333, 0.4286], ["N", 0.5, 0.0, 0.4286], ["N", 0.6667, 0.3333, 0.4286], ["N", 0.8333, 0.6667, 0.4286], ["N", 0.8333, 0.1667, 0.4286], ["Ga", 0.0, 0.5, 0.3859], ["Ga", 0.1667, 0.8333, 0.3859], ["Ga", 0.0, 0.0, 0.3859], ["Ga", 0.1667, 0.3333, 0.3859], ["Ga", 0.3333, 0.6667, 0.3859], ["Ga", 0.3333, 0.1667, 0.3859], ["Ga", 0.5, 0.5, 0.3859], ["Ga", 0.6667, 0.8333, 0.3859], ["Ga", 0.5, 0.0, 0.3859], ["Ga", 0.6667, 0.3333, 0.3859], ["Ga", 0.8333, 0.6667, 0.3859], ["Ga", 0.8333, 0.1667, 0.3859], ["N", 0.1667, 0.6667, 0.3719], ["N", 0.3333, 1.0, 0.3719], ["N", 0.1667, 0.1667, 0.3719], ["N", 0.3333, 0.5, 0.3719], ["N", 0.5, 0.8333, 0.3719], ["N", 0.5, 0.3333, 0.3719], ["N", 0.6667, 0.6667, 0.3719], ["N", 0.8333, 1.0, 0.3719], ["N", 0.6667, 0.1667, 0.3719], ["N", 0.8333, 0.5, 0.3719], ["N", 0.0, 0.8333, 0.3719], ["N", 1.0, 0.3333, 0.3719], ["H", 0.3333, 1.0, 0.3496], ["H", 0.1667, 0.1667, 0.3496], ["H", 0.3333, 0.5, 0.3496], ["H", 0.5, 0.8333, 0.3496], ["H", 0.6667, 0.6667, 0.3496], ["H", 0.6667, 0.1667, 0.3496], ["H", 0.8333, 0.5, 0.3496], ["H", 0.0, 0.8333, 0.3496], ["H", 1.0, 0.3333, 0.3496], ["Ga", 0.9966, 0.499, 0.009], ["Ga", 0.1701, 0.835, 0.0017], ["Ga", 0.0031, 0.9968, 0.9994], ["Ga", 0.1617, 0.3324, 0.999], ["Ga", 0.3267, 0.659, 0.9974], ["Ga", 0.3344, 0.1651, 0.0008], ["Ga", 0.4982, 0.4977, 0.9984], ["Ga", 0.6687, 0.8301, 0.9985], ["Ga", 0.5031, 0.9985, 0.9989], ["Ga", 0.6652, 0.3334, 0.9981], ["Ga", 0.8301, 0.6646, 0.0007], ["Ga", 0.8303, 0.1619, 0.0002], ["N", 0.1663, 0.6646, 0.0147], ["N", 0.338, 0.0007, 0.0147], ["N", 0.1662, 0.1674, 0.0136], ["N", 0.3306, 0.4967, 0.0132], ["N", 0.4973, 0.8275, 0.0123], ["N", 0.5007, 0.3339, 0.0138], ["N", 0.6629, 0.6629, 0.014], ["N", 0.8343, 0.9967, 0.0138], ["N", 0.666, 0.1665, 0.0138], ["N", 0.83, 0.4984, 0.0151], ["N", 0.9995, 0.8297, 0.0147], ["N", 0.9968, 0.331, 0.0146], ["Ga", 0.1693, 0.6685, 0.0577], ["Ga", 0.3351, 0.001, 0.0569], ["Ga", 0.1666, 0.1666, 0.0563], ["Ga", 0.3335, 0.4998, 0.0558], ["Ga", 0.5, 0.8327, 0.0555], ["Ga", 0.5004, 0.334, 0.0562], ["Ga", 0.6654, 0.6663, 0.0564], ["Ga", 0.8333, 0.9988, 0.0563], ["Ga", 0.6661, 0.1667, 0.0562], ["Ga", 0.8305, 0.4996, 0.0578], ["Ga", 0.9998, 0.8332, 0.0568], ["Ga", 0.9999, 0.3308, 0.0577], ["N", 0.0, 0.5, 0.0707], ["N", 0.1667, 0.8333, 0.0707], ["N", 0.0, 0.0, 0.0707], ["N", 0.1667, 0.3333, 0.0707], ["N", 0.3333, 0.6667, 0.0707], ["N", 0.3333, 0.1667, 0.0707], ["N", 0.5, 0.5, 0.0707], ["N", 0.6667, 0.8333, 0.0707], ["N", 0.5, 0.0, 0.0707], ["N", 0.6667, 0.3333, 0.0707], ["N", 0.8333, 0.6667, 0.0707], ["N", 0.8333, 0.1667, 0.0707], ["Ga", 0.0, 0.5, 0.1134], ["Ga", 0.1667, 0.8333, 0.1134], ["Ga", 0.0, 0.0, 0.1134], ["Ga", 0.1667, 0.3333, 0.1134], ["Ga", 0.3333, 0.6667, 0.1134], ["Ga", 0.3333, 0.1667, 0.1134], ["Ga", 0.5, 0.5, 0.1134], ["Ga", 0.6667, 0.8333, 0.1134], ["Ga", 0.5, 0.0, 0.1134], ["Ga", 0.6667, 0.3333, 0.1134], ["Ga", 0.8333, 0.6667, 0.1134], ["Ga", 0.8333, 0.1667, 0.1134], ["N", 0.1667, 0.6667, 0.1274], ["N", 0.3333, 1.0, 0.1274], ["N", 0.1667, 0.1667, 0.1274], ["N", 0.3333, 0.5, 0.1274], ["N", 0.5, 0.8333, 0.1274], ["N", 0.5, 0.3333, 0.1274], ["N", 0.6667, 0.6667, 0.1274], ["N", 0.8333, 1.0, 0.1274], ["N", 0.6667, 0.1667, 0.1274], ["N", 0.8333, 0.5, 0.1274], ["N", 0.0, 0.8333, 0.1274], ["N", 1.0, 0.3333, 0.1274], ["Ga", 0.1667, 0.6667, 0.1702], ["Ga", 0.3333, 1.0, 0.1702], ["Ga", 0.1667, 0.1667, 0.1702], ["Ga", 0.3333, 0.5, 0.1702], ["Ga", 0.5, 0.8333, 0.1702], ["Ga", 0.5, 0.3333, 0.1702], ["Ga", 0.6667, 0.6667, 0.1702], ["Ga", 0.8333, 1.0, 0.1702], ["Ga", 0.6667, 0.1667, 0.1702], ["Ga", 0.8333, 0.5, 0.1702], ["Ga", 0.0, 0.8333, 0.1702], ["Ga", 1.0, 0.3333, 0.1702], ["N", 0.0, 0.5, 0.1841], ["N", 0.1667, 0.8333, 0.1841], ["N", 0.0, 0.0, 0.1841], ["N", 0.1667, 0.3333, 0.1841], ["N", 0.3333, 0.6667, 0.1841], ["N", 0.3333, 0.1667, 0.1841], ["N", 0.5, 0.5, 0.1841], ["N", 0.6667, 0.8333, 0.1841], ["N", 0.5, 0.0, 0.1841], ["N", 0.6667, 0.3333, 0.1841], ["N", 0.8333, 0.6667, 0.1841], ["N", 0.8333, 0.1667, 0.1841], ["Ga", 0.0, 0.5, 0.2269], ["Ga", 0.1667, 0.8333, 0.2269], ["Ga", 0.0, 0.0, 0.2269], ["Ga", 0.1667, 0.3333, 0.2269], ["Ga", 0.3333, 0.6667, 0.2269], ["Ga", 0.3333, 0.1667, 0.2269], ["Ga", 0.5, 0.5, 0.2269], ["Ga", 0.6667, 0.8333, 0.2269], ["Ga", 0.5, 0.0, 0.2269], ["Ga", 0.6667, 0.3333, 0.2269], ["Ga", 0.8333, 0.6667, 0.2269], ["Ga", 0.8333, 0.1667, 0.2269], ["N", 0.1667, 0.6667, 0.2409], ["N", 0.3333, 1.0, 0.2409], ["N", 0.1667, 0.1667, 0.2409], ["N", 0.3333, 0.5, 0.2409], ["N", 0.5, 0.8333, 0.2409], ["N", 0.5, 0.3333, 0.2409], ["N", 0.6667, 0.6667, 0.2409], ["N", 0.8333, 1.0, 0.2409], ["N", 0.6667, 0.1667, 0.2409], ["N", 0.8333, 0.5, 0.2409], ["N", 0.0, 0.8333, 0.2409], ["N", 1.0, 0.3333, 0.2409], ["H", 0.3333, 1.0, 0.2631], ["H", 0.1667, 0.1667, 0.2631], ["H", 0.3333, 0.5, 0.2631], ["H", 0.5, 0.8333, 0.2631], ["H", 0.6667, 0.6667, 0.2631], ["H", 0.6667, 0.1667, 0.2631], ["H", 0.8333, 0.5, 0.2631], ["H", 0.0, 0.8333, 0.2631], ["H", 1.0, 0.3333, 0.2631], ["Ho", 0.0796, 0.4363, 0.8099], ["Ho", 0.9059, 0.2053, 0.8687], ["O", 0.6611, 0.3225, 0.6484], ["O", 0.6768, 0.8242, 0.9581], ["O", 0.3733, 0.3418, 0.8934], ["O", 0.6233, 0.2462, 0.7663], ["O", 0.5137, 0.1651, 0.9021], ["O", 0.4912, 0.5059, 0.6525], ["Ho", 0.1497, 0.1831, 0.6741], ["O", 0.0682, 0.1474, 0.7177], ["O", 0.4154, 0.6812, 0.7643], ["Ho", 0.5241, 0.011, 0.8706], ["O", 0.0448, 0.2251, 0.8307], ["Ho", 0.812, 0.2992, 0.6738], ["O", 0.0085, 0.1181, 0.8951], ["O", 0.878, 0.8939, 0.8435], ["Ho", 0.8666, 0.011, 0.9339], ["O", 0.6887, 0.4841, 0.8822], ["O", 0.7618, 0.5763, 0.8014], ["O", 0.682, 0.3782, 0.7098], ["O", 0.5169, 0.9985, 0.9583], ["Ho", 0.6675, 0.5977, 0.9271], ["Ho", 0.9032, 0.0052, 0.8039], ["Ho", 0.4682, 0.0067, 0.7478], ["O", 0.2493, 0.8962, 0.7641], ["O", 0.2184, 0.5233, 0.7131], ["O", 0.2041, 0.0557, 0.8336], ["Ho", 0.178, 0.8626, 0.8117], ["O", 0.862, 0.2535, 0.7168], ["O", 0.7118, 0.8, 0.7823], ["Hf", 0.5178, 0.3091, 0.8719], ["O", 0.4873, 0.4891, 0.9576], ["O", 0.9967, 0.8647, 0.7828], ["O", 0.3378, 0.1664, 0.9606], ["O", 0.5222, 0.6756, 0.7023], ["O", 0.5416, 0.698, 0.8388], ["O", 0.8245, 0.8407, 0.7296], ["O", 0.1453, 0.3395, 0.9587], ["Ho", 0.4879, 0.7902, 0.9347], ["Ho", 0.2012, 0.3501, 0.743], ["Ho", 0.7026, 0.8381, 0.8712], ["O", 0.465, 0.3937, 0.8372], ["O", 0.8411, 0.1513, 0.6526], ["Ho", 0.5096, 0.3373, 0.7427], ["O", 0.1889, 0.8452, 0.9626], ["Hf", 0.3437, 0.5275, 0.6803], ["O", 0.3425, 0.8541, 0.844], ["O", 0.6872, 0.8455, 0.6537], ["O", 0.185, 0.666, 0.7983], ["O", 0.1704, 0.8131, 0.6515], ["Ho", 0.8578, 0.0795, 0.7373], ["Ho", 0.1348, 0.9956, 0.7434], ["O", 0.8348, 0.1585, 0.9607], ["Ho", 0.2475, 0.2521, 0.8138], ["Ho", 0.058, 0.9761, 0.8714], ["O", 0.2075, 0.535, 0.8877], ["Ho", 0.087, 0.4727, 0.9282], ["O", 0.3334, 0.1722, 0.6553], ["O", 0.8333, 0.1455, 0.7796], ["O", 0.6242, 0.5744, 0.7514], ["O", 0.8205, 0.6527, 0.9611], ["Ho", 0.3056, 0.9801, 0.6811], ["O", 0.3664, 0.1212, 0.7242], ["O", 0.0637, 0.4319, 0.7628], ["Hf", 0.5956, 0.7479, 0.7424], ["O", 0.8511, 0.6734, 0.6563], ["Ho", 0.3807, 0.5222, 0.8678], ["O", 0.0045, 0.9993, 0.6517], ["Ho", 0.0191, 0.6707, 0.6803], ["O", 0.4897, 0.0071, 0.6549], ["O", 0.3759, 0.3673, 0.7742], ["O", 0.3002, 0.6417, 0.9577], ["Ho", 0.5288, 0.36, 0.6743], ["O", 0.2942, 0.4918, 0.8205], ["Ho", 0.2033, 0.6674, 0.7487], ["O", 0.8802, 0.3787, 0.8323], ["O", 0.9819, 0.4904, 0.6547], ["O", 0.5126, 0.9664, 0.7914], ["O", 0.1693, 0.9192, 0.9022], ["O", 0.5635, 0.1978, 0.844], ["Ho", 0.8391, 0.5468, 0.8439], ["O", 0.6853, 0.3498, 0.959], ["Ho", 0.8371, 0.3803, 0.7469], ["Ho", 0.0061, 0.7908, 0.9366], ["O", 0.1916, 0.3713, 0.6532], ["O", 0.6315, 0.9416, 0.727], ["O", 0.6881, 0.9964, 0.9022], ["O", 0.0359, 0.7319, 0.8484], ["O", 0.352, 0.849, 0.7112], ["Ho", 0.4134, 0.7591, 0.8106], ["O", 0.0122, 0.9829, 0.9598], ["O", 0.8437, 0.812, 0.9059], ["O", 0.3569, 0.3663, 0.7053], ["O", 0.0345, 0.6264, 0.9165], ["O", 0.5375, 0.6672, 0.901], ["Ho", 0.5298, 0.8632, 0.6797], ["O", 0.3601, 0.682, 0.6543], ["O", 0.0812, 0.8845, 0.701], ["O", 0.1017, 0.1466, 0.7746], ["O", 0.7156, 0.039, 0.8436], ["Hf", 0.8357, 0.6995, 0.7644], ["Ho", 0.3036, 0.3125, 0.9384], ["Ho", 0.6794, 0.1629, 0.8079], ["O", 0.9457, 0.6181, 0.7422], ["Ho", 0.3446, 0.004, 0.9342], ["O", 0.387, 0.8625, 0.9043], ["Ho", 0.1875, 0.7334, 0.8818], ["Ho", 0.849, 0.8423, 0.6793], ["O", 0.8931, 0.3159, 0.9061], ["Ho", 0.5433, 0.556, 0.8017], ["Ho", 0.7029, 0.2052, 0.9329]]}, "structure_after_r2scan": {"lattice_angstrom": [[9.567, 5.524, 0.0], [-9.567, 5.524, 0.0], [0.0, 0.0, 45.789]], "sites_fractional": [["Ga", 1.0, 0.5002, 0.6143], ["Ga", 0.167, 0.8317, 0.6121], ["Ga", 0.9997, 0.0011, 0.6116], ["Ga", 0.1693, 0.3418, 0.6129], ["Ga", 0.3367, 0.6717, 0.6138], ["Ga", 0.3341, 0.1684, 0.6133], ["Ga", 0.4999, 0.5047, 0.6128], ["Ga", 0.6704, 0.8371, 0.6138], ["Ga", 0.5014, 0.0053, 0.6145], ["Ga", 0.6677, 0.3336, 0.6098], ["Ga", 0.8353, 0.6676, 0.6146], ["Ga", 0.8332, 0.1626, 0.6131], ["N", 0.1675, 0.6646, 0.5992], ["N", 0.3334, 0.0021, 0.5994], ["N", 0.1688, 0.1718, 0.5998], ["N", 0.3353, 0.5057, 0.5986], ["N", 0.503, 0.8383, 0.5999], ["N", 0.4984, 0.3355, 0.5988], ["N", 0.6699, 0.669, 0.5999], ["N", 0.8342, 0.9995, 0.5978], ["N", 0.6671, 0.1655, 0.5982], ["N", 0.8361, 0.504, 0.5989], ["N", 0.0005, 0.8333, 0.599], ["N", 0.9999, 0.3346, 0.5994], ["Ga", 0.1668, 0.6656, 0.5565], ["Ga", 0.3339, 0.0005, 0.5564], ["Ga", 0.1672, 0.1677, 0.5565], ["Ga", 0.3336, 0.501, 0.5562], ["Ga", 0.5006, 0.8343, 0.5569], ["Ga", 0.4992, 0.3336, 0.5561], ["Ga", 0.6677, 0.6673, 0.5567], ["Ga", 0.833, 0.9999, 0.5559], ["Ga", 0.6665, 0.1654, 0.556], ["Ga", 0.8347, 0.5016, 0.5562], ["Ga", 0.9996, 0.8328, 0.5563], ["Ga", 0.9998, 0.3336, 0.5566], ["N", 0.0, 0.5, 0.5421], ["N", 0.1667, 0.8333, 0.5421], ["N", 0.0, 0.0, 0.5421], ["N", 0.1667, 0.3333, 0.5421], ["N", 0.3333, 0.6667, 0.5421], ["N", 0.3333, 0.1667, 0.5421], ["N", 0.5, 0.5, 0.5421], ["N", 0.6667, 0.8333, 0.5421], ["N", 0.5, 0.0, 0.5421], ["N", 0.6667, 0.3333, 0.5421], ["N", 0.8333, 0.6667, 0.5421], ["N", 0.8333, 0.1667, 0.5421], ["Ga", 0.0, 0.5, 0.4993], ["Ga", 0.1667, 0.8333, 0.4993], ["Ga", 0.0, 0.0, 0.4993], ["Ga", 0.1667, 0.3333, 0.4993], ["Ga", 0.3333, 0.6667, 0.4993], ["Ga", 0.3333, 0.1667, 0.4993], ["Ga", 0.5, 0.5, 0.4993], ["Ga", 0.6667, 0.8333, 0.4993], ["Ga", 0.5, 0.0, 0.4993], ["Ga", 0.6667, 0.3333, 0.4993], ["Ga", 0.8333, 0.6667, 0.4993], ["Ga", 0.8333, 0.1667, 0.4993], ["N", 0.1667, 0.6667, 0.4853], ["N", 0.3333, 1.0, 0.4853], ["N", 0.1667, 0.1667, 0.4853], ["N", 0.3333, 0.5, 0.4853], ["N", 0.5, 0.8333, 0.4853], ["N", 0.5, 0.3333, 0.4853], ["N", 0.6667, 0.6667, 0.4853], ["N", 0.8333, 1.0, 0.4853], ["N", 0.6667, 0.1667, 0.4853], ["N", 0.8333, 0.5, 0.4853], ["N", 0.0, 0.8333, 0.4853], ["N", 1.0, 0.3333, 0.4853], ["Ga", 0.1667, 0.6667, 0.4426], ["Ga", 0.3333, 1.0, 0.4426], ["Ga", 0.1667, 0.1667, 0.4426], ["Ga", 0.3333, 0.5, 0.4426], ["Ga", 0.5, 0.8333, 0.4426], ["Ga", 0.5, 0.3333, 0.4426], ["Ga", 0.6667, 0.6667, 0.4426], ["Ga", 0.8333, 1.0, 0.4426], ["Ga", 0.6667, 0.1667, 0.4426], ["Ga", 0.8333, 0.5, 0.4426], ["Ga", 0.0, 0.8333, 0.4426], ["Ga", 1.0, 0.3333, 0.4426], ["N", 0.0, 0.5, 0.4286], ["N", 0.1667, 0.8333, 0.4286], ["N", 0.0, 0.0, 0.4286], ["N", 0.1667, 0.3333, 0.4286], ["N", 0.3333, 0.6667, 0.4286], ["N", 0.3333, 0.1667, 0.4286], ["N", 0.5, 0.5, 0.4286], ["N", 0.6667, 0.8333, 0.4286], ["N", 0.5, 0.0, 0.4286], ["N", 0.6667, 0.3333, 0.4286], ["N", 0.8333, 0.6667, 0.4286], ["N", 0.8333, 0.1667, 0.4286], ["Ga", 0.0, 0.5, 0.3859], ["Ga", 0.1667, 0.8333, 0.3859], ["Ga", 0.0, 0.0, 0.3859], ["Ga", 0.1667, 0.3333, 0.3859], ["Ga", 0.3333, 0.6667, 0.3859], ["Ga", 0.3333, 0.1667, 0.3859], ["Ga", 0.5, 0.5, 0.3859], ["Ga", 0.6667, 0.8333, 0.3859], ["Ga", 0.5, 0.0, 0.3859], ["Ga", 0.6667, 0.3333, 0.3859], ["Ga", 0.8333, 0.6667, 0.3859], ["Ga", 0.8333, 0.1667, 0.3859], ["N", 0.1667, 0.6667, 0.3719], ["N", 0.3333, 1.0, 0.3719], ["N", 0.1667, 0.1667, 0.3719], ["N", 0.3333, 0.5, 0.3719], ["N", 0.5, 0.8333, 0.3719], ["N", 0.5, 0.3333, 0.3719], ["N", 0.6667, 0.6667, 0.3719], ["N", 0.8333, 1.0, 0.3719], ["N", 0.6667, 0.1667, 0.3719], ["N", 0.8333, 0.5, 0.3719], ["N", 0.0, 0.8333, 0.3719], ["N", 1.0, 0.3333, 0.3719], ["H", 0.3333, 1.0, 0.3496], ["H", 0.1667, 0.1667, 0.3496], ["H", 0.3333, 0.5, 0.3496], ["H", 0.5, 0.8333, 0.3496], ["H", 0.6667, 0.6667, 0.3496], ["H", 0.6667, 0.1667, 0.3496], ["H", 0.8333, 0.5, 0.3496], ["H", 0.0, 0.8333, 0.3496], ["H", 1.0, 0.3333, 0.3496], ["Ga", 0.9964, 0.4991, 0.0085], ["Ga", 0.1693, 0.8352, 0.0012], ["Ga", 0.0014, 0.9964, 0.9985], ["Ga", 0.1607, 0.332, 0.9984], ["Ga", 0.3267, 0.6588, 0.9967], ["Ga", 0.3336, 0.1658, 0.0004], ["Ga", 0.4993, 0.4988, 0.9989], ["Ga", 0.6679, 0.8293, 0.9975], ["Ga", 0.5018, 0.9988, 0.9985], ["Ga", 0.6655, 0.3323, 0.9983], ["Ga", 0.8297, 0.6642, 0.0001], ["Ga", 0.8288, 0.1607, 0.9996], ["N", 0.1667, 0.6653, 0.0143], ["N", 0.3373, 0.0013, 0.0143], ["N", 0.1649, 0.1668, 0.0131], ["N", 0.33, 0.4964, 0.0129], ["N", 0.4975, 0.8278, 0.0116], ["N", 0.5005, 0.3337, 0.0137], ["N", 0.6638, 0.6642, 0.0138], ["N", 0.833, 0.9957, 0.0133], ["N", 0.6653, 0.165, 0.0138], ["N", 0.8298, 0.4987, 0.0149], ["N", 0.999, 0.83, 0.0142], ["N", 0.9959, 0.3303, 0.014], ["Ga", 0.1694, 0.6687, 0.0574], ["Ga", 0.3351, 0.0011, 0.0566], ["Ga", 0.1662, 0.1665, 0.056], ["Ga", 0.3333, 0.4998, 0.0557], ["Ga", 0.5001, 0.8327, 0.0551], ["Ga", 0.5002, 0.3338, 0.0561], ["Ga", 0.6657, 0.6667, 0.0562], ["Ga", 0.833, 0.9984, 0.0559], ["Ga", 0.666, 0.1663, 0.0561], ["Ga", 0.8304, 0.4998, 0.0576], ["Ga", 0.9995, 0.8333, 0.0564], ["Ga", 0.9997, 0.3305, 0.0574], ["N", 0.0, 0.5, 0.0707], ["N", 0.1667, 0.8333, 0.0707], ["N", 0.0, 0.0, 0.0707], ["N", 0.1667, 0.3333, 0.0707], ["N", 0.3333, 0.6667, 0.0707], ["N", 0.3333, 0.1667, 0.0707], ["N", 0.5, 0.5, 0.0707], ["N", 0.6667, 0.8333, 0.0707], ["N", 0.5, 0.0, 0.0707], ["N", 0.6667, 0.3333, 0.0707], ["N", 0.8333, 0.6667, 0.0707], ["N", 0.8333, 0.1667, 0.0707], ["Ga", 0.0, 0.5, 0.1134], ["Ga", 0.1667, 0.8333, 0.1134], ["Ga", 0.0, 0.0, 0.1134], ["Ga", 0.1667, 0.3333, 0.1134], ["Ga", 0.3333, 0.6667, 0.1134], ["Ga", 0.3333, 0.1667, 0.1134], ["Ga", 0.5, 0.5, 0.1134], ["Ga", 0.6667, 0.8333, 0.1134], ["Ga", 0.5, 0.0, 0.1134], ["Ga", 0.6667, 0.3333, 0.1134], ["Ga", 0.8333, 0.6667, 0.1134], ["Ga", 0.8333, 0.1667, 0.1134], ["N", 0.1667, 0.6667, 0.1274], ["N", 0.3333, 1.0, 0.1274], ["N", 0.1667, 0.1667, 0.1274], ["N", 0.3333, 0.5, 0.1274], ["N", 0.5, 0.8333, 0.1274], ["N", 0.5, 0.3333, 0.1274], ["N", 0.6667, 0.6667, 0.1274], ["N", 0.8333, 1.0, 0.1274], ["N", 0.6667, 0.1667, 0.1274], ["N", 0.8333, 0.5, 0.1274], ["N", 0.0, 0.8333, 0.1274], ["N", 1.0, 0.3333, 0.1274], ["Ga", 0.1667, 0.6667, 0.1702], ["Ga", 0.3333, 1.0, 0.1702], ["Ga", 0.1667, 0.1667, 0.1702], ["Ga", 0.3333, 0.5, 0.1702], ["Ga", 0.5, 0.8333, 0.1702], ["Ga", 0.5, 0.3333, 0.1702], ["Ga", 0.6667, 0.6667, 0.1702], ["Ga", 0.8333, 1.0, 0.1702], ["Ga", 0.6667, 0.1667, 0.1702], ["Ga", 0.8333, 0.5, 0.1702], ["Ga", 0.0, 0.8333, 0.1702], ["Ga", 1.0, 0.3333, 0.1702], ["N", 0.0, 0.5, 0.1841], ["N", 0.1667, 0.8333, 0.1841], ["N", 0.0, 0.0, 0.1841], ["N", 0.1667, 0.3333, 0.1841], ["N", 0.3333, 0.6667, 0.1841], ["N", 0.3333, 0.1667, 0.1841], ["N", 0.5, 0.5, 0.1841], ["N", 0.6667, 0.8333, 0.1841], ["N", 0.5, 0.0, 0.1841], ["N", 0.6667, 0.3333, 0.1841], ["N", 0.8333, 0.6667, 0.1841], ["N", 0.8333, 0.1667, 0.1841], ["Ga", 0.0, 0.5, 0.2269], ["Ga", 0.1667, 0.8333, 0.2269], ["Ga", 0.0, 0.0, 0.2269], ["Ga", 0.1667, 0.3333, 0.2269], ["Ga", 0.3333, 0.6667, 0.2269], ["Ga", 0.3333, 0.1667, 0.2269], ["Ga", 0.5, 0.5, 0.2269], ["Ga", 0.6667, 0.8333, 0.2269], ["Ga", 0.5, 0.0, 0.2269], ["Ga", 0.6667, 0.3333, 0.2269], ["Ga", 0.8333, 0.6667, 0.2269], ["Ga", 0.8333, 0.1667, 0.2269], ["N", 0.1667, 0.6667, 0.2409], ["N", 0.3333, 1.0, 0.2409], ["N", 0.1667, 0.1667, 0.2409], ["N", 0.3333, 0.5, 0.2409], ["N", 0.5, 0.8333, 0.2409], ["N", 0.5, 0.3333, 0.2409], ["N", 0.6667, 0.6667, 0.2409], ["N", 0.8333, 1.0, 0.2409], ["N", 0.6667, 0.1667, 0.2409], ["N", 0.8333, 0.5, 0.2409], ["N", 0.0, 0.8333, 0.2409], ["N", 1.0, 0.3333, 0.2409], ["H", 0.3333, 1.0, 0.2631], ["H", 0.1667, 0.1667, 0.2631], ["H", 0.3333, 0.5, 0.2631], ["H", 0.5, 0.8333, 0.2631], ["H", 0.6667, 0.6667, 0.2631], ["H", 0.6667, 0.1667, 0.2631], ["H", 0.8333, 0.5, 0.2631], ["H", 0.0, 0.8333, 0.2631], ["H", 1.0, 0.3333, 0.2631], ["Ho", 0.0725, 0.437, 0.8095], ["Ho", 0.8991, 0.2084, 0.8667], ["O", 0.6608, 0.3261, 0.6494], ["O", 0.6724, 0.8191, 0.9566], ["O", 0.3722, 0.348, 0.8936], ["O", 0.6162, 0.243, 0.7664], ["O", 0.5098, 0.1671, 0.9018], ["O", 0.4885, 0.5013, 0.6531], ["Ho", 0.1525, 0.1797, 0.6757], ["O", 0.0596, 0.1477, 0.7179], ["O", 0.4079, 0.6855, 0.7644], ["Ho", 0.5149, 0.0122, 0.8705], ["O", 0.0362, 0.2268, 0.829], ["Ho", 0.8139, 0.3053, 0.6743], ["O", 0.9769, 0.0954, 0.8906], ["O", 0.86, 0.8777, 0.8415], ["Ho", 0.8588, 0.0069, 0.9324], ["O", 0.6855, 0.4887, 0.8807], ["O", 0.7536, 0.573, 0.8002], ["O", 0.6735, 0.3787, 0.7112], ["O", 0.5101, 0.999, 0.9576], ["Ho", 0.6661, 0.612, 0.9269], ["Ho", 0.9038, 0.0006, 0.803], ["Ho", 0.4595, 0.0018, 0.7479], ["O", 0.2418, 0.8919, 0.7637], ["O", 0.213, 0.5194, 0.7136], ["O", 0.1793, 0.048, 0.8318], ["Ho", 0.1691, 0.8598, 0.8112], ["O", 0.8489, 0.2512, 0.7175], ["O", 0.708, 0.7981, 0.7814], ["Hf", 0.5151, 0.3132, 0.8717], ["O", 0.4929, 0.4951, 0.9581], ["O", 0.9905, 0.8614, 0.7816], ["O", 0.3347, 0.1697, 0.96], ["O", 0.513, 0.6729, 0.7026], ["O", 0.5338, 0.6999, 0.8382], ["O", 0.8169, 0.8396, 0.7287], ["O", 0.146, 0.3403, 0.9578], ["Ho", 0.4854, 0.7979, 0.9336], ["Ho", 0.1927, 0.3453, 0.7433], ["Ho", 0.6954, 0.8432, 0.8702], ["O", 0.4558, 0.3938, 0.837], ["O", 0.8282, 0.153, 0.6525], ["Ho", 0.5009, 0.3339, 0.7436], ["O", 0.185, 0.8493, 0.962], ["Hf", 0.3383, 0.5238, 0.681], ["O", 0.3328, 0.8551, 0.8436], ["O", 0.6833, 0.8447, 0.6541], ["O", 0.1755, 0.6641, 0.7981], ["O", 0.1671, 0.8139, 0.6519], ["Ho", 0.848, 0.0782, 0.7372], ["Ho", 0.1299, 0.9934, 0.7435], ["O", 0.8274, 0.1501, 0.96], ["Ho", 0.2377, 0.2525, 0.8139], ["Ho", 0.0377, 0.9569, 0.87], ["O", 0.2024, 0.5361, 0.8865], ["Ho", 0.085, 0.4715, 0.9268], ["O", 0.3331, 0.1699, 0.6556], ["O", 0.8215, 0.1298, 0.7801], ["O", 0.6139, 0.5714, 0.7511], ["O", 0.8183, 0.6525, 0.9604], ["Ho", 0.3028, 0.9778, 0.6814], ["O", 0.3603, 0.1185, 0.7247], ["O", 0.0553, 0.4285, 0.7628], ["Hf", 0.588, 0.7473, 0.7425], ["O", 0.8524, 0.6802, 0.6564], ["Ho", 0.3774, 0.5246, 0.8674], ["O", 0.0009, 0.0062, 0.6518], ["Ho", 0.0158, 0.6753, 0.6809], ["O", 0.4835, 0.0024, 0.6551], ["O", 0.3684, 0.3683, 0.7745], ["O", 0.3013, 0.6439, 0.9569], ["Ho", 0.5236, 0.3559, 0.6754], ["O", 0.2868, 0.493, 0.8206], ["Ho", 0.196, 0.6629, 0.7488], ["O", 0.874, 0.3807, 0.8315], ["O", 0.9812, 0.496, 0.6552], ["O", 0.5027, 0.9647, 0.7918], ["O", 0.161, 0.9178, 0.9015], ["O", 0.5571, 0.1985, 0.8436], ["Ho", 0.8319, 0.5481, 0.8426], ["O", 0.6871, 0.3423, 0.9595], ["Ho", 0.8256, 0.3817, 0.7465], ["Ho", 0.003, 0.7911, 0.9361], ["O", 0.1879, 0.363, 0.6538], ["O", 0.6229, 0.9401, 0.7266], ["O", 0.6701, 0.9894, 0.9032], ["O", 0.0282, 0.733, 0.8483], ["O", 0.3443, 0.8458, 0.711], ["Ho", 0.4017, 0.7568, 0.8109], ["O", 0.0021, 0.9789, 0.9588], ["O", 0.8385, 0.8104, 0.905], ["O", 0.3495, 0.3609, 0.7059], ["O", 0.0348, 0.6273, 0.917], ["O", 0.5322, 0.6726, 0.9001], ["Ho", 0.524, 0.8596, 0.6799], ["O", 0.3573, 0.6784, 0.6544], ["O", 0.0795, 0.8928, 0.7001], ["O", 0.1003, 0.1448, 0.7742], ["O", 0.7058, 0.0397, 0.8449], ["Hf", 0.8262, 0.6977, 0.7634], ["Ho", 0.3141, 0.3256, 0.939], ["Ho", 0.6712, 0.1581, 0.8076], ["O", 0.9395, 0.6178, 0.7403], ["Ho", 0.3387, 0.0069, 0.9334], ["O", 0.3771, 0.8641, 0.9039], ["Ho", 0.1809, 0.7345, 0.8816], ["Ho", 0.8483, 0.8475, 0.6793], ["O", 0.8918, 0.311, 0.906], ["Ho", 0.5349, 0.5553, 0.8016], ["Ho", 0.6988, 0.2001, 0.9323]]}, "definitions": "The barrier for holes is the channel's valence edge less the insulator's, and that for electrons is the insulator's conduction edge less the channel's. By our own rule, the glass's valence edge passes over one filled level for every 20 anions, which in oxides usually puts it 0.2 to 0.7 eV under the highest, and with nitrogen can put it further. Its conduction edge passes over up to as many empty levels that are spread over fewer than ten atoms.", "run_times": ["r²SCAN and HSE06 on the channel's crystal in our DFT code (4 atoms): 11 s on 16 vCPUs (Intel Xeon).", "melt, quench and vibrations of the glass with PET-MAD, 6 runs (97 atoms): 1,953 to 2,037 s each on 4 vCPUs (AMD EPYC).", "r²SCAN relaxation of the glass in our DFT code, 6 runs (97 atoms): 180 to 1,011 s each on 16 vCPUs (Intel Xeon).", "levels of the glass in our DFT code, once with HSE06 and twice with dielectric-dependent PBE0, 6 runs (97 atoms): 402 to 570 s each on 16 vCPUs (Intel Xeon).", "melt and quench of the insulator on the channel with PET-MAD, 10 runs (279 atoms): 588 to 1,548 s each on 16 vCPUs (AMD EPYC, Intel Xeon).", "r²SCAN relaxation of the stack in our DFT code, 10 runs (369 atoms): 468 to 1,016 s each on 16 vCPUs (Intel Xeon)."]}